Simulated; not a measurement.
{"formula": "La3CoIn3Sn2", "space_group": "P-62m", "property": "relaxed structure and formation energy", "method": {"name": "r²SCAN", "program": "dft", "known_error": "On magnetic metals in our tests, it missed measured formation enthalpies by 0.08 eV per atom and volumes by 2% on average. Its competing phases and elements may have used any of our builds. Put on one zero, their energies agreed within 0.13 meV per atom in nine of ten, but about one magnetic run in fifty ended in another state."}, "notes": ["A learned potential took the relaxation's first steps, and DFT finished it. No distortion of lower symmetry was looked for, except any that an order of spins or orbitals brings, so the crystal may be unstable against one.", "The values with spin–orbit coupling rest on a further run, with no atom moved and the spins started along c. All the others leave it out.", "The hull is built from a list of measured and predicted phases of these elements, in the same method. Most of those were relaxed by a learned potential and then loosely by DFT, which in a few left the potential's cell as it was.", "In our tests the cohesive energies of 22 transition metals missed by 0.4 eV per atom on average, and a compound carries its elements' errors in proportion.", "The states at the Fermi level are averaged over about 0.1 eV.", "Our list of phases has no other structure of this formula, so none was compared.", "r²SCAN puts the magnetic metals Cr, Fe and Co too low in energy beside many of their compounds, so one that has been made can seem unstable, most of all where that element is among its competing phases. In our tests, the formation energies of CoSb, Co₂P, Zr₂Co, HfCo₂, FeGe, FeSi and Cr₃Si lay about 0.1 to 0.2 eV per atom above measured ones, but those of Pt's alloys with Cr or Fe (CrPt₃, FePt, FePt₃ and Fe₃Pt) lay about as far below. r²SCAN puts grey tin, the reference for Sn, about 0.1 eV per atom too far below white tin, the metal (against the real difference in Mehl et al., arXiv:2010.07168). So a metal's formation energy can be about 0.1 eV too high for each Sn atom, as our fit to measured intermetallics also finds, with a wide scatter. That changes its energy above the hull only where elemental Sn is a competing phase.", "r²SCAN can give a metal moments that are too large, or that the real one lacks, and can choose the wrong order."], "structure": {"cell": {"a": 7.798, "c": 4.567}, "sites": [["La", "3f", 0.3851, 0, 0], ["Co", "1a", 0, 0, 0], ["In", "3g", 0.7711, 0, 0.5], ["Sn", "2d", "1/3", "2/3", 0.5]], "relaxed_in": "r²SCAN", "before_relaxation": {"source": "a guess, made by putting other elements into a known structure and scaling its cell", "space_group": "P-62m", "cell": {"a": 7.793, "c": 4.613}, "sites": [["La", "3f", 0.3993, 0, 0], ["Co", "1a", 0, 0, 0], ["In", "3g", 0.7654, 0, 0.5], ["Sn", "2d", "1/3", "2/3", 0.5]]}}, "values": {"formation_energy_eV_per_atom": -0.649, "energy_above_hull_meV_per_atom": 51, "cohesive_energy_eV_per_atom": 4.01, "band_gap_eV": 0.0, "states_at_fermi_level_per_eV_per_atom": 0.33, "unenhanced_sommerfeld_coefficient_mJ_per_K2_per_mol_of_atoms": 0.77, "density_g_per_cm3": 7.3, "volume_Å3_per_atom": 26.72, "magnetic_order": "antiferromagnetic", "kind_of_order_is_decided_in_this_method": true, "net_moment_μB_per_formula_unit": 0.0, "formation_energy_with_spin_orbit_eV_per_atom": -0.653, "band_gap_with_spin_orbit_eV": 0.0, "states_at_fermi_level_with_spin_orbit_per_eV_per_atom": 0.32, "dimensions_of_bonding": 3, "is_polar": false, "nearest_neighbours_Å": {"Co–In": 2.9, "La–Co": 3.0, "In–Sn": 3.09}, "neighbours": {"La": "1 Co at 3.00 Å, 4 Sn at 3.33 Å and 6 In (4 at 3.47 and 2 at 3.78 Å)", "Co": "6 In at 2.90 Å and 3 La at 3.00 Å", "In": "2 Co at 2.90 Å, 2 Sn at 3.09 Å, 2 In at 3.09 Å and 6 La (4 at 3.47 and 2 at 3.78 Å)", "Sn": "3 In at 3.09 Å and 6 La at 3.33 Å"}, "lowest_mixture_of_other_formulas": [{"formula": "La6In5Sn5", "space_group": "Amm2", "share_of_atoms": 0.711, "formation_energy_eV_per_atom": -0.812, "structure_is_from": "our own calculations"}, {"formula": "La3In5", "space_group": "Cmcm", "share_of_atoms": 0.178, "formation_energy_eV_per_atom": -0.686, "structure_is_by_analogy": true}, {"formula": "Co", "share_of_atoms": 0.111}], "energy_above_that_mixture_meV_per_atom": 51}, "notes_on_the_results": {"notes": ["The formation energy is relative to double hcp La, ferromagnetic fcc Co (lower in r²SCAN than its usual form), tetragonal In and grey Sn."]}, "run_times": {"relaxation_and_ground_state": ["The learned potential PET-OMat, first guess at the structure, which DFT may not use (9 atoms): 11 s on 4 vCPUs (AMD EPYC).", "r²SCAN single point, 4 runs (9 atoms): from 13 s (200 k-points, light settings) to 49 s (288 k-points, spin-polarised, light settings) on 4 vCPUs (AMD EPYC), summing to 2.0 min.", "r²SCAN single point, 5 runs (spin-polarised): from 11 s (18 atoms, 100 k-points, light settings) to 26 s (18 atoms, 294 k-points) on 16 vCPUs (AMD EPYC), summing to 98 s.", "r²SCAN relaxation, 2 runs (spin-polarised, 5 steps): 20 s (9 atoms, 200 k-points) and 25 s (18 atoms, 100 k-points) on 16 vCPUs (AMD EPYC).", "r²SCAN single point with band energies (18 atoms, 294 k-points, bands at 72 k-points, spin-polarised): 75 s on 16 vCPUs (AMD EPYC).", "r²SCAN single point with density of states (18 atoms, 4×4×4 k-mesh, 8×8×8 k-mesh for the density of states, spin-polarised): 34 s on 16 vCPUs (AMD EPYC).", "r²SCAN+SOC single point with density of states (18 atoms, 4×4×4 k-mesh, 8×8×8 k-mesh for the density of states): 61 s on 16 vCPUs (AMD EPYC).", "Together these used 92 vCPU-minutes."]}}